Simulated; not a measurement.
{"formula": "Cs2Ge3I8", "space_group": "C2/m", "property": "electric field gradients and quadrupole couplings", "method": {"name": "r²SCAN+rVV10", "program": "dft", "known_error": "In our tests on 74 crystals, 83 quadrupole couplings of various elements lay typically 10% from the measured ones, and within 25% four times in five, though small ones can be far off."}, "notes": ["The gradients are for atoms at rest. Vzz is the tensor's principal value of largest size. A coupling is the size of eQVzz/h, for the isotope's tabulated quadrupole moment Q (Stone, IAEA, INDC(NDS)-0833, 2021). A site's number counts its element's sites in the structure's order.", "Spin–orbit coupling is left out, which can move the gradients at and beside I. In our tests it moved some heavy elements' by next to nothing, and Bi's in Bi₂Se₃ by over half.", "The remaining notes are on the crystal's structure and ground state.", "The gap of a halide in r²SCAN+rVV10 is typically 25 to 35% too narrow, by our tests.", "With spin–orbit coupling a gap in r²SCAN+rVV10 is usually too narrow, so it needn't be nearer the real one than the gap without."], "structure": {"cell": {"a": 18.333, "b": 8.638, "c": 7.655, "beta": 105.82}, "sites": [["Cs", "4i", 0.2538, 0, 0.8234], ["Ge", "2a", 0, 0, 0], ["Ge", "4h", 0, 0.2575, 0.5], ["I", "4i", 0.1004, 0, 0.3829], ["I", "4i", 0.4006, 0, 0.5655], ["I", "8j", 0.0926, 0.2471, 0.889]], "relaxed_in": "r²SCAN+rVV10", "starting_structure": "a calculated one from the Alexandria database"}, "values": {"sites": {"Cs": {"Vzz_1e21_V_per_m2": -7.43, "asymmetry": 0.1, "isotope": "133Cs", "quadrupole_coupling_size_MHz": 0.616, "highest_NQR_line_MHz": 0.132}, "Ge1": {"Vzz_1e21_V_per_m2": 1.77, "asymmetry": 0.08, "isotope": "73Ge", "quadrupole_coupling_size_MHz": 8.41, "highest_NQR_line_MHz": 1.4}, "Ge2": {"Vzz_1e21_V_per_m2": 0.83, "asymmetry": 0.68, "isotope": "73Ge", "quadrupole_coupling_size_MHz": 3.95, "highest_NQR_line_MHz": 0.634}, "I1": {"Vzz_1e21_V_per_m2": 6.4, "asymmetry": 0.07, "Vzz_axis": "towards a neighbouring Ge", "isotope": "127I", "quadrupole_coupling_size_MHz": 106, "highest_NQR_line_MHz": 31.9}, "I2": {"Vzz_1e21_V_per_m2": -36.5, "asymmetry": 0.05, "Vzz_axis": "at 89° to its shortest bond (to Ge)", "isotope": "127I", "quadrupole_coupling_size_MHz": 607, "highest_NQR_line_MHz": 182}, "I3": {"Vzz_1e21_V_per_m2": -27.1, "asymmetry": 0.15, "Vzz_axis": "at 88° to its shortest bond (to Ge)", "isotope": "127I", "quadrupole_coupling_size_MHz": 452, "highest_NQR_line_MHz": 135}}}, "ground_state": {"method": "r²SCAN+rVV10", "program": "dft", "energy_above_hull_meV_per_atom": 68, "magnetic_order": "none"}, "notes_on_the_results": {"notes": ["By Löwdin's projections, I1's p orbital along the axis of Vzz holds 1.68 electrons, and the two across it 1.77 each on average; I2's p orbital along the axis of Vzz holds 1.93 electrons, and the two across it 1.63 each on average; I3's p orbital along the axis of Vzz holds 1.88 electrons, and the two across it 1.67 each on average. These counts move charge from anions to cations, so they compare only between sites with like neighbours, and to about 0.03 electron. In our tests such counts followed large changes of a gradient, but not always those of about 10%."]}, "run_times": {"this_property": ["r²SCAN+rVV10 single point with electric field gradients (13 atoms, 75 k-points): 22 s on 16 vCPUs (Intel Xeon).", "r²SCAN+rVV10 single point (13 atoms, 75 k-points): 20 s on 16 vCPUs (Intel Xeon).", "Together these used 11 vCPU-minutes."]}}